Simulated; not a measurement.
{"series": "on α-cristobalite SiO₂(101) with 4.9 single silanols per nm²: first HfCp(NMe₂)₃ binds at O–H and loses NMe₂ as HNMe₂; and in this step H₂O replaces the grafted group's NMe₂ with OH, releasing HNMe₂, with or without a helper, whose own adsorption counts in energies from the gas", "what_changes": "the helping molecule", "about": "These values are gathered from the members' own records, and the series may have further members that aren't given here. A pair of members is compared in the methods that have both. The methods disagree on it if two put it in opposite orders, each by more than any stated margin, and it's otherwise too close to tell if one is within that margin. Signs are counted likewise. A percentage is null where the mean size is within the margin. Agreement between methods doesn't show that they're right.", "quantities": [{"quantity": "the reaction energy, in eV", "methods_and_checks": ["Plane-wave PAW DFT on slabs in the DFT code, with no zero-point terms. A learned potential proposed the structures, r²SCAN+rVV10 converged them, and any other method is a single point on those. This sort of step missed our check against measurements. Against 4 measured apparent activation energies, of silanes with silica's OH and of water with Al–CH₃, with zero-point terms added, r²SCAN+rVV10 was off by 0.27 eV on average (31% of their mean size), and too low in 2. On the same structures the error was 0.26 eV (30%) in HSE06-D3(BJ), 0.28 eV (33%) in rev-vdW-DF2, 0.48 eV (56%) in RPBE. Of 5 differences over 0.3 eV between those cases, r²SCAN+rVV10 had the right sign in 3, and was off by 0.45 eV (55%) on average. One reference was measured in supercritical CO₂, and one is our slope through two measured rates. No barrier of a metal precursor, or on a nitride, was checked. As a rough test of energies, one molecule's ligand exchanges in r²SCAN+rVV10 released this share of a whole cycle's measured heat, which includes the film's condensation: 72% for Al₂O₃. RPBE has no dispersion term, so can put a state that dispersion binds, as it does a large adsorbed molecule, far too high. The methods' agreement is therefore also counted without it."], "members": [{"member": "none", "r²SCAN+rVV10": -0.64, "HSE06-D3(BJ)": -0.65, "rev-vdW-DF2": -0.61, "RPBE": -0.98, "ωB97M-V": -0.66}, {"member": "one H₂O from the gas, which passes the proton on", "r²SCAN+rVV10": -0.62, "HSE06-D3(BJ)": -0.6, "rev-vdW-DF2": -0.58, "RPBE": -0.98, "ωB97M-V": -0.61}], "agreement": {"margin": 0.03, "all methods but RPBE": {"on_each_member's_sign": {"agree": 2, "disagree": 0}, "on_each_pair's_order": {"agree": 0, "disagree": 0, "too_close_to_tell": 1}}, "all methods": {"on_each_member's_sign": {"agree": 2, "disagree": 0}, "on_each_pair's_order": {"agree": 0, "disagree": 0, "too_close_to_tell": 1}}, "HSE06-D3(BJ) against r²SCAN+rVV10": {"on_each_member's_sign": {"agree": 2, "disagree": 0}, "on_each_pair's_order": {"agree": 0, "disagree": 0, "too_close_to_tell": 1}, "mean_difference": 0.005, "mean_absolute_difference_as_percent_of_the_mean_size": 2.4, "mean_absolute_difference_in_changes_between_members_as_percent_of_their_mean_size": null}, "rev-vdW-DF2 against r²SCAN+rVV10": {"on_each_member's_sign": {"agree": 2, "disagree": 0}, "on_each_pair's_order": {"agree": 0, "disagree": 0, "too_close_to_tell": 1}, "mean_difference": 0.035, "mean_absolute_difference_as_percent_of_the_mean_size": 5.6, "mean_absolute_difference_in_changes_between_members_as_percent_of_their_mean_size": null}, "ωB97M-V against r²SCAN+rVV10": {"on_each_member's_sign": {"agree": 2, "disagree": 0}, "on_each_pair's_order": {"agree": 0, "disagree": 0, "too_close_to_tell": 1}, "mean_difference": -0.005, "mean_absolute_difference_as_percent_of_the_mean_size": 2.4, "mean_absolute_difference_in_changes_between_members_as_percent_of_their_mean_size": null}, "RPBE against r²SCAN+rVV10": {"on_each_member's_sign": {"agree": 2, "disagree": 0}, "on_each_pair's_order": {"agree": 0, "disagree": 0, "too_close_to_tell": 1}, "mean_difference": -0.35, "mean_absolute_difference_as_percent_of_the_mean_size": 55.6, "mean_absolute_difference_in_changes_between_members_as_percent_of_their_mean_size": null}}}]}